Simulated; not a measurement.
{"subject": "a clean grain boundary", "material": "Cu (fcc)", "boundary": "Σ83 (119)[1-10] symmetric tilt boundary", "method": "Plane-wave PAW DFT in our DFT code, at 0 K, without vibrations or spin–orbit coupling. The cell is a periodic bicrystal of 62 atoms, with two equivalent boundaries about 12 Å apart. r²SCAN relaxed its atoms (to 0.01 eV/Å, from a shaken start in place of the program's test for saddles) and its third vector, with the other two held at r²SCAN's bulk lattice. The boundary's energy is the bicrystal's excess over the perfect crystal, on the same k-points in the plane. The work of separation is the energy to part one boundary into two faces in the same repeat, so it has no plastic work and no larger reconstruction. The faces are as the cut leaves them, and may keep part of the boundary. r²SCAN relaxed the faces on a coarser mesh, and their energy is on the bicrystal's. The values in PBEsol and RPBE are single points on r²SCAN's structures, scaled evenly to each method's own bulk volume. The bicrystal's mesh has 112 k-points, a Gaussian smearing of 0.15 eV is extrapolated to none, and the smooth cutoff's middle is 450 eV in r²SCAN, 450 eV in PBEsol and 450 eV in RPBE. The search for lower electronic states was on for these energies.", "search": "Potentials only proposed the structures. 1,330 trials, many with annealing, varied the grains' slide and the boundary's number of atoms, in repeats of up to 2 coincidence cells. Most ran on the learned potential NEP89, and the learned potential PET-MAD ranked the best. The first two searches, which were independent, ended on the same energy. r²SCAN relaxed 4 candidates, and this is the lowest that ended soundly, or the simplest within 0.003 J/m² plus 0.7% of it. The cut is the weakest that the potential found among 49 flat and wavy ones, with the two weakest compared in r²SCAN.", "lab_check": "This sort missed its lab check, of clean boundaries in metals. The median of three of our higher-energy boundaries stood for a polycrystal. The energies were measured hot, and ours are at 0 K. Works of separation are unchecked.", "our_tests": "These are of samples from all our crystals. Of 62 boundaries searched again, about three times as long and from other seeds, 4 fell by 3 to 5% in energy and no other by over 1%. In 30, grains 1.7 times as thick changed the energy by 1.3% on average (at most 6.5%), and the excess volume by 0.03 Å (10% of its mean). Relaxing 13 again, with no symmetry and the program's own tolerances and test for saddles, left 12 within 0.5%, while one grain of the other transformed. On six, VASP's r²SCAN was within 3% of our DFT code's in the work of separation, and in the energy within 4%, or 0.003 J/m² for a twin of 0.02.", "doubts": ["Some of these results are doubtful; see the notes after them."], "geometry": {"relation": "The upper grain is the lower one turned by 180° about the boundary's normal.", "disorientation_deg": 17.9, "lower_grain's_directions": {"x": "[1-10]", "y": "[99-2]"}, "r²SCAN_lattice_constants_A": [3.576, 3.576, 3.576], "in_series": ["symmetric tilt about [1-10], at 17.9° (the tilt angle, which is 0° on (001))"]}, "boundary_energy_J_m2": {"r²SCAN": 0.722, "PBEsol": 0.742, "RPBE": 0.584}, "work_of_separation_J_m2": {"r²SCAN": 3.16, "PBEsol": 3.33, "RPBE": 2.25}, "agreement": "The methods agree on the sign of the boundary's energy, and span 22% of r²SCAN's value. The methods agree on the sign of the work of separation, and span 34% of r²SCAN's value.", "r²SCAN_form": {"about": "A bond joins atoms within 3.05 Å. An atom is disturbed if its nearest shells, of twelve or more atoms, lie, as a root mean square, over a tenth of the shortest bond from their places in either grain. A hole's radius is the distance from its middle to the nearest nucleus. Counts are for one boundary.", "excess_volume_A3_per_A2": 0.18, "repeat_in_coincidence_cells": 1, "repeat's_area_A2": 29.1, "the_boundary's_plane_is": "a mirror", "disturbed_atoms_per_nm2": 68.7, "net_bonds_missing_per_nm2": 3.4, "bonds_cut_in_separation_per_nm2": 65.2, "shortest_distances_A": {"bicrystal": {"Cu–Cu": 2.39}, "bulk": {"Cu–Cu": 2.53}}, "roomiest_hole's_radius_A": {"bicrystal": 1.92, "bulk": 1.79}}, "r²SCAN_sites": {"about": "The 12 most disturbed of the boundary's unlike sites, and then the bulk's.", "columns": ["element", "height_over_the_boundary_A", "in_each_repeat", "bonds", "shortest_bond_A", "mean_bond_A", "voronoi_volume_A3", "bader_charge_e"], "rows": [["Cu", 1.91, 2, 12, 2.49, 2.58, 12.3, 0.02], ["Cu", 0.0, 1, 11, 2.42, 2.51, 11.5, -0.03], ["Cu", 0.0, 1, 13, 2.52, 2.66, 12.9, 0.06], ["Cu", 2.62, 2, 12, 2.4, 2.54, 11.4, -0.03], ["Cu", 1.2, 2, 11, 2.4, 2.5, 11.4, -0.02], ["Cu", 2.01, 2, 12, 2.42, 2.54, 11.5, 0.0], ["Cu", 0.0, 1, 13, 2.44, 2.57, 11.2, -0.01], ["Cu", 0.0, 1, 13, 2.52, 2.58, 11.6, 0.01], ["Cu", 4.32, 2, 11, 2.39, 2.49, 11.5, -0.01], ["Cu", 3.97, 2, 11, 2.39, 2.5, 11.6, 0.0], ["Cu", 1.52, 2, 12, 2.44, 2.55, 11.4, -0.01], ["Cu", 2.85, 2, 13, 2.51, 2.6, 11.9, 0.02], ["Cu", "bulk", null, 12, 2.53, 2.53, 11.4, 0.0]]}, "r²SCAN_other_forms": [{"repeat_in_coincidence_cells": 1, "boundary_energy_J_m2": 0.751, "excess_volume_A3_per_A2": 0.17}, {"repeat_in_coincidence_cells": 1, "boundary_energy_J_m2": 0.754, "excess_volume_A3_per_A2": 0.19}], "r²SCAN_structure": {"about": "The relaxed bicrystal, in Cartesian Å. One boundary lies at z = 12.34, and the other at about 0.", "cell": [[2.528, 0.0, 0.0], [1.264, 11.517, 0.0], [0.0, 0.0, 24.684]], "atoms": ["Cu 1.26 11.21 0.00", "Cu 1.26 8.69 0.00", "Cu 2.53 6.42 0.00", "Cu 2.53 3.42 0.00", "Cu 1.26 1.67 1.20", "Cu 1.26 4.85 1.52", "Cu 2.53 9.66 1.91", "Cu 1.26 7.33 2.01", "Cu 2.53 0.20 2.62", "Cu 2.53 3.09 2.85", "Cu 2.53 5.67 3.48", "Cu 2.53 8.12 3.97", "Cu 2.53 10.48 4.32", "Cu 1.26 1.49 4.41", "Cu 1.26 4.02 4.86", "Cu 1.26 6.56 5.48", "Cu 1.26 9.04 5.96", "Cu 0.00 0.00 6.17", "Cu 2.53 2.48 6.38", "Cu 2.53 4.96 6.87", "Cu 2.53 7.50 7.48", "Cu 2.53 10.02 7.93", "Cu 1.26 1.04 8.03", "Cu 1.26 3.40 8.37", "Cu 1.26 5.85 8.86", "Cu 1.26 8.43 9.49", "Cu 1.26 11.31 9.72", "Cu 2.53 4.18 10.33", "Cu 1.26 1.85 10.43", "Cu 2.53 6.67 10.82", "Cu 2.53 9.84 11.14", "Cu 2.53 0.31 12.34", "Cu 2.53 2.83 12.34", "Cu 1.26 5.10 12.34", "Cu 1.26 8.10 12.34", "Cu 2.53 9.84 13.55", "Cu 2.53 6.67 13.86", "Cu 1.26 1.85 14.25", "Cu 2.53 4.18 14.35", "Cu 1.26 11.31 14.97", "Cu 1.26 8.43 15.20", "Cu 1.26 5.85 15.83", "Cu 1.26 3.40 16.31", "Cu 1.26 1.04 16.66", "Cu 2.53 10.02 16.76", "Cu 2.53 7.50 17.20", "Cu 2.53 4.96 17.82", "Cu 2.53 2.48 18.30", "Cu 0.00 0.00 18.51", "Cu 1.26 9.04 18.72", "Cu 1.26 6.56 19.21", "Cu 1.26 4.02 19.83", "Cu 1.26 1.49 20.27", "Cu 2.53 10.48 20.37", "Cu 2.53 8.12 20.71", "Cu 2.53 5.67 21.20", "Cu 2.53 3.09 21.83", "Cu 2.53 0.20 22.06", "Cu 1.26 7.33 22.68", "Cu 2.53 9.66 22.78", "Cu 1.26 4.85 23.17", "Cu 1.26 1.67 23.48"]}, "notes_on_the_results": {"doubts": ["The grains are distorted even in their middles (an atom's neighbours lie up to 0.15 Å from their places), so the two boundaries interact. ", "Its other forms may differ from it only in their grains' thickness."]}, "run_times": ["search for the boundary's low forms, on the learned potential NEP89 (in LAMMPS) and the learned potential PET-MAD, 2 runs: 306 to 337 s each on 16 vCPUs (Intel Xeon).", "r²SCAN relaxation of the bulk, in our DFT code (1 atoms): 13 s on 16 vCPUs (AMD EPYC).", "r²SCAN relaxation of one form of the boundary, with single points of it and of the perfect crystal, in our DFT code, 4 runs (62 to 64 atoms): 142 to 172 s each on 16 vCPUs (AMD EPYC).", "r²SCAN single points of the bicrystal and the perfect crystal, in our DFT code, 3 runs (62 atoms): 956 to 1,192 s each on 16 vCPUs (AMD EPYC).", "search for the weakest cut, on the learned potential PET-MAD (62 atoms): 45 s on 16 vCPUs (AMD EPYC).", "r²SCAN relaxation and single point of the cleaved cell, in our DFT code, 2 runs (62 atoms): 617 to 829 s each on 16 vCPUs (AMD EPYC).", "PBEsol relaxation of the bulk, in our DFT code (1 atoms): 12 s on 16 vCPUs (AMD EPYC).", "PBEsol single points of the bicrystal and the perfect crystal, in our DFT code (62 atoms): 415 s on 16 vCPUs (AMD EPYC).", "PBEsol single point of the cleaved cell, in our DFT code (62 atoms): 552 s on 16 vCPUs (AMD EPYC).", "RPBE relaxation of the bulk, in our DFT code (1 atoms): 13 s on 16 vCPUs (AMD EPYC).", "RPBE single points of the bicrystal and the perfect crystal, in our DFT code (31 atoms): 429 s on 16 vCPUs (AMD EPYC).", "RPBE single point of the cleaved cell, in our DFT code (62 atoms): 308 s on 16 vCPUs (AMD EPYC)."]}